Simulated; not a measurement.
{"formula": "RbFe(CO3)2", "space_group": "R-3", "property": "relaxed structure and formation energy", "method": {"name": "r²SCAN+U (U = 2.5 eV on Fe)", "program": "dft", "known_error": "On oxides and halides with a U in our tests, it missed measured formation enthalpies by 0.03 eV per atom and volumes by 1% on average. Its competing phases and elements may have used any of our builds. Put on one zero, their energies agreed within 0.13 meV per atom in nine of ten, but about one magnetic run in fifty ended in another state."}, "notes": ["A learned potential took the relaxation's first steps, and DFT finished it. No distortion of lower symmetry was looked for, except any that an order of spins or orbitals brings, so the crystal may be unstable against one.", "The hull is built from a list of measured and predicted phases of these elements, in the same method. Most of those were relaxed by a learned potential and then loosely by DFT, which in a few left the potential's cell as it was.", "The energies of the metals with a U, and of O₂, F₂ and Cl₂, each have a shift that is fitted to measured formation enthalpies.", "The formation energy is relative to bcc Rb, Fe's fitted energy, graphite and O₂'s fitted energy.", "Our list of phases has no other structure of this formula, so none was compared.", "A non-collinear magnetic order, of which none was calculated, may be lower.", "Its gap is called direct or indirect in the zone of the magnetic cell, which is twice as large as the crystal's primitive cell and folds its bands.", "In our tests on oxides, the gap in r²SCAN with a U missed measured ones by 0.5 eV on average, and was about as often too wide as too narrow.", "r²SCAN+U can choose the wrong magnetic order, or give one to a crystal that really has none."], "values": {"formation_energy_eV_per_atom": -1.74, "energy_above_hull_meV_per_atom": 0, "band_gap_eV": 2.41, "gap_is_direct": false, "least_direct_gap_eV": 2.51, "density_g_per_cm3": 3.32, "volume_Å3_per_atom": 13.07, "magnetic_order": "antiferromagnetic", "kind_of_order_is_decided_in_this_method": true, "net_moment_μB_per_formula_unit": 0.0, "dimensions_of_bonding": 3, "is_polar": false, "nearest_neighbours_Å": {"C–O": 1.28, "Fe–O": 2.02, "Rb–O": 2.86}, "neighbours": {"Rb": "6 O at 2.86 Å [RbO₆ octahedron, angles 76 to 104°; 6 more O at 3.50 Å]", "Fe": "6 O at 2.02 Å [FeO₆ octahedron]", "C": "3 O at 1.28 Å", "O": "1 C at 1.28 Å, 1 Fe at 2.02 Å (C–O–Fe 132°) and 1 Rb at 2.86 Å"}, "lowest_mixture_of_other_formulas": [{"formula": "Rb2C2O5", "space_group": "P2_1", "share_of_atoms": 0.45, "formation_energy_eV_per_atom": -1.837, "structure_is_from": "our own calculations"}, {"formula": "CO2", "space_group": "Pa-3", "share_of_atoms": 0.3, "formation_energy_eV_per_atom": -1.463, "structure_is_from": "the Materials Project"}, {"formula": "Fe2O3", "space_group": "R-3c", "share_of_atoms": 0.25, "formation_energy_eV_per_atom": -1.703, "structure_is_from": "the Materials Project"}], "energy_above_that_mixture_meV_per_atom": -49}, "structure": {"cell": {"a": 4.865, "c": 19.132}, "sites": [["Rb", "3a", 0, 0, 0], ["Fe", "3b", 0, 0, 0.5], ["C", "6c", 0, 0, 0.2254], ["O", "18f", 0.0452, 0.437, 0.8941]], "relaxed_in": "r²SCAN+U (U = 2.5 eV on Fe)", "before_relaxation": {"source": "a calculated one, made by putting other elements into a structure from the Materials Project or the Crystallography Open Database and relaxing it with the learned potential PET-OMat", "space_group": "R-3", "cell": {"a": 4.951, "c": 19.23}, "sites": [["Rb", "3a", 0, 0, 0], ["Fe", "3b", 0, 0, 0.5], ["C", "6c", 0, 0, 0.2254], ["O", "18f", 0.0457, 0.4416, 0.8942]]}}, "notes_on_the_results": {"notes": ["Through its 6 O, Fe shares corners with 6 C. Through its 3 O, C shares corners with 3 Fe. That count leaves out Rb.", "The relaxed crystal is itself among the listed phases, one from Alexandria.", "Occupations of the d shells' natural orbitals, out of 1 for each spin, with U = 2.5 eV on Fe: Fe, majority 1.00 × 2, 0.99 × 3 and minority 0.24 × 2, 0.09, 0.08 × 2."]}, "run_times": {"relaxation_and_ground_state": ["The learned potential PET-OMat, first guess at the structure, which DFT may not use (10 atoms): 10 s on 4 vCPUs (AMD EPYC).", "r²SCAN+U single point, 8 runs (spin-polarised): from 4 s (10 atoms, 81 k-points, light settings) to 16 s (10 atoms, 320 k-points) on 4 vCPUs, summing to 69 s.", "r²SCAN+U single point, 4 runs (spin-polarised): from 6 s (20 atoms, 54 k-points, light settings) to 30 s (20 atoms, 196 k-points) on 16 vCPUs (Intel Xeon), summing to 58 s.", "r²SCAN+U relaxation (10 atoms, 81 k-points, spin-polarised, 6 steps): 17 s on 16 vCPUs (Intel Xeon).", "r²SCAN+U single point (10 atoms, 81 k-points, light settings): 14 s on 4 vCPUs (AMD EPYC).", "r²SCAN+U single point with band energies, 2 runs (20 atoms, 196 k-points, spin-polarised): 33 s (bands at 44 k-points) and 47 s (bands at 153 k-points) on 16 vCPUs (Intel Xeon).", "Together these used 48 vCPU-minutes."]}}